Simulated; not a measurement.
{"formula": "CsAgTcF6", "space_group": "P-31c", "property": "relaxed structure and formation energy", "method": {"name": "r²SCAN", "program": "dft", "known_error": "On oxides and halides in our tests, it missed measured formation enthalpies by 0.07 eV per atom and volumes by 1% on average. Its competing phases and elements may have used any of our builds. Put on one zero, their energies agreed within 0.13 meV per atom in nine of ten, but about one magnetic run in fifty ended in another state."}, "notes": ["A learned potential took the relaxation's first steps, and DFT finished it. No distortion of lower symmetry was looked for, except any that an order of spins or orbitals brings, so the crystal may be unstable against one.", "The hull is built from a list of measured and predicted phases of these elements, in the same method. Most of those were relaxed by a learned potential and then loosely by DFT, which in a few left the potential's cell as it was.", "In our tests the cohesive energies of 22 transition metals missed by 0.4 eV per atom on average, and a compound carries its elements' errors in proportion.", "The density takes Tc's mass number as 98.", "The formation energy is relative to bcc Cs, fcc Ag, hcp Tc and F₂ molecules.", "Our list of phases has no other structure of this formula, so none was compared.", "Technetium has no stable isotope, so this crystal is radioactive.", "Its gap is called direct or indirect in the zone of the magnetic cell, which is twice as large as the crystal's primitive cell and folds its bands.", "r²SCAN can choose the wrong magnetic order, or give one to a crystal that really has none."], "caution": "Some of these results are doubtful; see the notes after them.", "structure": {"cell": {"a": 6.049, "c": 12.129}, "sites": [["Cs", "2b", 0, 0, 0], ["Ag", "2c", "1/3", "2/3", 0.25], ["Tc", "2d", "2/3", "1/3", 0.25], ["F", "12i", 0.063, 0.4072, 0.6592]], "relaxed_in": "r²SCAN", "before_relaxation": {"source": "a calculated one from the Alexandria database", "space_group": "P-31c", "cell": {"a": 6.213, "c": 11.699}, "sites": [["Cs", "2b", 0, 0, 0], ["Ag", "2c", "1/3", "2/3", 0.25], ["Tc", "2d", "2/3", "1/3", 0.25], ["F", "12i", 0.0639, 0.4104, 0.6556]]}}, "values": {"formation_energy_eV_per_atom": -2.381, "energy_above_hull_meV_per_atom": 24, "cohesive_energy_eV_per_atom": 4.06, "band_gap_eV": 2.77, "gap_is_direct": false, "least_direct_gap_eV": 2.8, "density_g_per_cm3": 3.91, "volume_Å3_per_atom": 21.36, "magnetic_order": "antiferromagnetic", "kind_of_order_is_decided_in_this_method": true, "net_moment_μB_per_formula_unit": 0.0, "dimensions_of_bonding": 3, "is_polar": false, "nearest_neighbours_Å": {"Tc–F": 1.95, "Ag–F": 2.47, "Cs–F": 3.0}, "neighbours": {"Cs": "6 F at 3.00 Å [CsF₆ octahedron, angles 83 to 97°]", "Ag": "6 F at 2.47 Å", "Tc": "6 F at 1.95 Å [TcF₆ octahedron]", "F": "1 Tc at 1.95 Å, 1 Ag at 2.47 Å (Tc–F–Ag 104°) and 1 Cs at 3.00 Å"}, "shortest_distances_of_other_pairs_Å": {"Ag–Tc": 3.49}, "lowest_mixture_of_other_formulas": [{"formula": "Ag2TcF6", "space_group": "P4_2/mnm", "share_of_atoms": 0.5, "formation_energy_eV_per_atom": -1.924, "structure_is_from": "OQMD"}, {"formula": "Cs2TcF6", "space_group": "P-3m1", "share_of_atoms": 0.5, "formation_energy_eV_per_atom": -2.886, "structure_is_from": "the Materials Project"}], "energy_above_that_mixture_meV_per_atom": 24}, "notes_on_the_results": {"notes": ["The lowest orders that were compared lie within 1 meV per magnetic atom of each other, so in this method the crystal would order only below about 10 K, if at all, unless other pairs of spins couple more strongly.", "Through its 6 F, Ag shares edges with 3 Tc. Through its 6 F, Tc shares edges with 3 Ag. That count leaves out Cs.", "Without a U, the gap in r²SCAN of a compound with moments on an open d shell can be several times too narrow."]}, "run_times": {"relaxation_and_ground_state": ["The learned potential PET-MAD, first guess at the structure, which DFT may not use (18 atoms): 13 s on 4 vCPUs (AMD EPYC).", "r²SCAN single point, 4 runs (18 atoms, 32 k-points): from 6 s (spin-polarised, light settings) to 24 s (spin-polarised) on 4 vCPUs, summing to 44 s.", "r²SCAN single point, 6 runs (spin-polarised): from 9 s (18 atoms, 108 k-points) to 41 s (36 atoms, 54 k-points) on 16 vCPUs (Intel Xeon), summing to 2.0 min.", "r²SCAN relaxation (18 atoms, 32 k-points, spin-polarised, 5 steps): 9 s on 16 vCPUs (Intel Xeon).", "r²SCAN single point with band energies, 2 runs (36 atoms, 54 k-points, spin-polarised): 79 s (bands at 63 k-points) and 82 s (bands at 36 k-points) on 16 vCPUs (Intel Xeon).", "Together these used 81 vCPU-minutes."]}}